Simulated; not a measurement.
{"formula": "Cu2B2Se3S", "space_group": "C2", "property": "electric field gradients and quadrupole couplings", "method": {"name": "r²SCAN", "program": "dft", "known_error": "In our tests on 74 crystals, 83 quadrupole couplings of various elements lay typically 10% from the measured ones, and within 25% four times in five, though small ones can be far off."}, "notes": ["The gradients are for atoms at rest. Vzz is the tensor's principal value of largest size. A coupling is the size of eQVzz/h, for the isotope's tabulated quadrupole moment Q (Stone, IAEA, INDC(NDS)-0833, 2021). A site's number counts its element's sites in the structure's order.", "The remaining notes are on the crystal's structure and ground state.", "r²SCAN puts Cu's and Ag's filled d levels too high, so such a compound's gap is typically 0.6 to 1.1 eV too narrow, and can close."], "caution": "Some of these results are doubtful; see the notes after them.", "values": {"sites": {"Cu": {"Vzz_1e21_V_per_m2": 3.12, "asymmetry": 0.2, "Vzz_axis": "at 72° to its shortest bond (to S)", "isotope": "63Cu", "quadrupole_coupling_size_MHz": 16.6, "highest_NQR_line_MHz": 8.34}, "B": {"Vzz_1e21_V_per_m2": -0.078, "asymmetry": 0.97, "isotope": "11B", "quadrupole_coupling_size_MHz": 0.076, "highest_NQR_line_MHz": 0.044}, "Se1": {"Vzz_1e21_V_per_m2": -27.1, "asymmetry": 0.76}, "Se2": {"Vzz_1e21_V_per_m2": -24.4, "asymmetry": 0.92}, "S": {"Vzz_1e21_V_per_m2": -11.4, "asymmetry": 0.88, "isotope": "33S", "quadrupole_coupling_size_MHz": 19.2, "highest_NQR_line_MHz": 10.7}}}, "structure": {"cell": {"a": 10.737, "b": 5.263, "c": 5.166, "beta": 117.81}, "sites": [["Cu", "4c", 0.1166, 0, 0.8531], ["B", "4c", 0.1214, 0.4779, 0.3818], ["Se", "2a", 0, 0.6847, 0], ["Se", "4c", 0.2494, 0.233, 0.2929], ["S", "2b", 0, 0.29, 0.5]], "relaxed_in": "r²SCAN", "starting_structure": "a calculated one from the Open Quantum Materials Database"}, "ground_state": {"method": "r²SCAN", "program": "dft", "energy_above_hull_meV_per_atom": 43, "magnetic_order": "none"}, "notes_on_the_results": {"notes": ["By Löwdin's projections, Cu's d orbitals hold 9.83 electrons, and dxy + dx²−y² − (dxz + dyz)/2 − dz² is −0.01, with z along the axis of Vzz. These counts move charge from anions to cations, so they compare only between sites with like neighbours, and to about 0.03 electron. A positive imbalance makes Vzz more positive, but uneven p orbitals, which aren't counted, often outweigh it.", "Where the asymmetry is near 1, Vzz's sign and axis say little."]}, "run_times": {"this_property": ["r²SCAN single point with electric field gradients (8 atoms, 288 k-points): 12 s on 4 vCPUs (AMD EPYC).", "r²SCAN single point (8 atoms, 288 k-points): 16 s on 4 vCPUs (AMD EPYC).", "Together these used 1.9 vCPU-minutes."]}}